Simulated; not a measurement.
{"formula": "Sr3Rh4Zn4", "space_group": "I-43m", "property": "Bader charges", "method": {"name": "r²SCAN, with Bader's analysis of the density", "program": "our DFT code", "known_error": "In our tests on over 100 crystals, our DFT code's and VASP's mean charges of an element differed by 0.01 e in the median, and by about 0.3 e at most, in perchlorates, where our DFT code's match a calculation with all the electrons."}, "notes": ["A Bader charge is not an oxidation state: in a salt it's usually smaller, and in an alloy it also counts how the atoms share the space.", "Our own script averages the atoms' charges, and gives any maximum of the density on a bond between two like atoms of a non-metal or metalloid to those atoms.", "Electrons between the atoms, as in an electride, count as an atom's unless the density has a maximum there."], "caution": "The crystal's structure or ground state is in some doubt; see the notes after the results.", "structure": {"cell": {"a": 7.736}, "sites": [["Sr", "6b", 0, 0.5, 0.5], ["Rh", "8c", 0.1232, 0.1232, 0.1232], ["Zn", "8c", 0.3061, 0.3061, 0.3061]], "relaxed_in": "r²SCAN", "starting_structure": "a calculated one from the Open Quantum Materials Database"}, "values": {"mean_charges_e": {"Sr": 1.35, "Rh": -0.85, "Zn": -0.16}, "mean_basin_volumes_Å3": {"Sr": 20.0, "Rh": 22.7, "Zn": 20.2}}, "ground_state": {"method": "r²SCAN", "program": "our DFT code", "energy_above_hull_meV_per_atom": 0, "magnetic_order": "none"}, "notes_on_the_results": {"notes": ["The remaining notes are on the crystal's structure and ground state.", "The ground state's bands, in r²SCAN, touch or overlap only slightly, and that functional can close a real gap."]}, "run_times": {"this_property": ["Our DFT code, r²SCAN single point with Bader charges (11 atoms, 8×8×8 k-mesh): 30 s on 4 vCPUs (AMD EPYC)."]}}